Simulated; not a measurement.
{"formula": "Hf5Nb", "space_group": "P-62m", "property": "orbital make-up of the electronic states", "method": {"name": "r²SCAN, with Löwdin's projections of the states", "program": "our DFT code", "known_error": "In our tests on 61 crystals, our DFT code and VASP agreed within 0.05 eV on a centre and 1 point on a share nine times in ten, but another choice of orbitals often changes a share by 10 to 60% of itself, and typically moves a centre by 0.1 eV, or by 0.3 for an early metal's d and 0.7 for a metal's p."}, "notes": ["Our DFT code projects the states on free atoms' orbitals, made orthogonal by Löwdin's method, and our own script averages over energy, so counts and shares are approximate.", "A shell's centre is the mean energy of the middle 80% of its filled states, over all its element's atoms, and its marks are the means around their 10% and 90% points. Its count includes its share of the bonds, so a formally empty shell has one too.", "Energies are from the Fermi level, and states are counted down to −17 eV. A shell may have gaps between its marks, so its centre is a mean and needn't be a level. Weight in a distant band can pull a mark far out, and the centre too.", "Densities of states are of both spins, and are converged to about 5%, except beside narrow peaks and in dips. Those at the Fermi level are averaged over about 0.1 eV, so beside a steep edge they take in its tail.", "The rest of the states lies in shells that aren't named, such as most elements' outer s, or in no orbital, as between the atoms. Most metals' empty p shells aren't projected on, so their neighbours' counts and shares take in part of that weight.", "These states are calculated without spin–orbit coupling, which would split Hf 5d."], "values": {"filled_shells": {"Hf 5d": {"electrons_per_atom": 3.0, "centre_eV": -1.91, "lower_mark_eV": -3.6, "upper_mark_eV": -0.5}, "Nb 4d": {"electrons_per_atom": 4.3, "centre_eV": -1.84, "lower_mark_eV": -3.5, "upper_mark_eV": -0.5}}, "states_at_the_fermi_level_per_eV_per_atom": 1.12, "mean_states_per_eV_per_atom_in_ranges_from_the_fermi_level": {"−1.5 to 0 eV": 1.0, "−0.3 to 0 eV": 0.77, "0 to 0.3 eV": 1.42, "0 to 1.5 eV": 1.46}, "shares_at_the_fermi_level_percent": {"Hf 5d": 71, "Nb 4d": 19, "the rest": 11}, "states_at_the_fermi_level_per_eV_per_atom_of_its_element": {"Hf 5d": 0.95, "Nb 4d": 1.27}}, "structure": {"cell": {"a": 5.468, "c": 5.018}, "sites": [["Hf", "2c", "1/3", "2/3", 0], ["Hf", "3g", 0.3237, 0, 0.5], ["Nb", "1a", 0, 0, 0]], "relaxed_in": "r²SCAN", "starting_structure": "a calculated one from the Open Quantum Materials Database"}, "ground_state": {"method": "r²SCAN", "program": "our DFT code", "energy_above_hull_meV_per_atom": 86, "magnetic_order": "none"}, "notes_on_the_results": {"notes": ["Within 1.5 eV of the Fermi level the density of states, per eV and atom and averaged over about 0.1 eV, is highest (1.65) at +0.95 eV. Within 1.5 eV of the Fermi level it is lowest (0.57) at −0.35 eV."]}, "run_times": {"this_property": ["Our DFT code, r²SCAN single point with density of states (6 atoms, 448 k-points, 2,548-point k-mesh for the density of states): 2.0 min on 4 vCPUs (Intel Xeon)."]}}